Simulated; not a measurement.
{"formula": "Pt2Ag2B", "space_group": "P4/mbm", "property": "electric field gradients and quadrupole couplings", "method": {"name": "r²SCAN", "program": "dft", "known_error": "These runs use's own PAW data, which differ from the ground state's."}, "notes": ["The gradients are for atoms at rest. Vzz is the tensor's principal value of largest size. A coupling is the size of eQVzz/h, for the isotope's tabulated quadrupole moment Q (Stone, IAEA, INDC(NDS)-0833, 2021).", "Spin–orbit coupling is left out, which can move the gradients at and beside Pt. In our tests it moved some heavy elements' by next to nothing, and Bi's in Bi₂Se₃ by over half.", "We haven't compared a gradient at Pt with measurement, so the known error doesn't cover it."], "caution": "Some of these results are doubtful; see the notes after them.", "structure": {"cell": {"a": 5.591, "c": 4.9}, "sites": [["Pt", "4g", 0.1655, 0.6655, 0], ["Ag", "4h", 0.3286, 0.8286, 0.5], ["B", "2a", 0, 0, 0]], "relaxed_in": "r²SCAN", "starting_structure": "a calculated one from the Open Quantum Materials Database"}, "values": {"sites": {"Pt": {"Vzz_1e21_V_per_m2": 17.7, "asymmetry": 0.42, "Vzz_axis": "along c"}, "Ag": {"Vzz_1e21_V_per_m2": 9.11, "asymmetry": 0.72}, "B": {"Vzz_1e21_V_per_m2": 2.72, "asymmetry": 0.0, "isotope": "11B", "quadrupole_coupling_size_MHz": 2.66, "highest_NQR_line_MHz": 1.33}}}, "ground_state": {"method": "r²SCAN", "program": "dft", "energy_above_hull_meV_per_atom": 0, "magnetic_order": "none"}, "notes_on_the_results": {"notes": ["By Löwdin's projections in the DFT code, Pt's d orbitals hold 8.94 electrons, and dxy + dx²−y² − (dxz + dyz)/2 − dz² is −0.30, with z along the axis of Vzz. These counts move charge from anions to cations, so they compare only between sites with like neighbours, and to about 0.03 electron. A positive imbalance makes Vzz more positive, but uneven p orbitals, which aren't counted, often outweigh it.", "The gradient at Pt is what is left of large parts that cancel.", "At Ag and B, a coarser mesh of k-points may change the gradient by up to a quarter, or by 0.04 × 10²¹ V/m² where it is small."]}, "run_times": {"this_property": ["r²SCAN single point with electric field gradients (10 atoms, 2,592 k-points): 89 s on 4 vCPUs (Intel Xeon).", "r²SCAN single point with electric field gradients on a coarser k-mesh as a check (10 atoms, 1,152 k-points): 47 s on 4 vCPUs (Intel Xeon).", "r²SCAN single point (10 atoms, 588 k-points): 20 s on 4 vCPUs (AMD EPYC).", "Together these used 10 vCPU-minutes."]}}